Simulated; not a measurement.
{"formula": "TaVPdAu", "space_group": "P4mm", "property": "orbital make-up of the electronic states", "method": {"name": "r²SCAN, with Löwdin's projections of the states", "program": "our DFT code", "known_error": "In our tests on 61 crystals, our DFT code and VASP agreed within 0.05 eV on a centre and 1 point on a share nine times in ten, but another choice of orbitals often changes a share by 10 to 60% of itself, and typically moves a centre by 0.1 eV, or by 0.3 for an early metal's d and 0.7 for a metal's p."}, "notes": ["Our DFT code projects the states on free atoms' orbitals, made orthogonal by Löwdin's method, and our own script averages over energy, so counts and shares are approximate.", "A shell's centre is the mean energy of the middle 80% of its filled states, over all its element's atoms, and its marks are the means around their 10% and 90% points. Its count includes its share of the bonds, so a formally empty shell has one too.", "Energies are from the Fermi level, and states are counted down to −12 eV, or −17 for Ta 5d and V 3d. A shell may have gaps between its marks, so its centre is a mean and needn't be a level. Weight in a distant band can pull a mark far out, and the centre too.", "Densities of states are of both spins, and are converged to about 5%, except beside narrow peaks and in dips. Those at the Fermi level are averaged over about 0.1 eV, so beside a steep edge they take in its tail.", "The rest of the states lies in shells that aren't named, such as most elements' outer s, or in no orbital, as between the atoms. Most metals' empty p shells aren't projected on, so their neighbours' counts and shares take in part of that weight.", "These states are calculated without spin–orbit coupling, which would split Au 5d and Ta 5d.", "The remaining notes are on the crystal's structure and ground state.", "r²SCAN can give a metal moments that are too large, or that the real one lacks, and can choose the wrong order."], "caution": "The crystal's structure or ground state is in some doubt; see the notes after the results.", "structure": {"cell": {"a": 3.277, "c": 5.987}, "sites": [["Ta", "1a", 0, 0, 0], ["V", "1b", 0.5, 0.5, 0.2587], ["Pd", "1b", 0.5, 0.5, 0.7642], ["Au", "1a", 0, 0, 0.4959]], "relaxed_in": "r²SCAN", "starting_structure": "a calculated one from the Alexandria database"}, "values": {"filled_shells": {"Ta 5d": {"electrons_per_atom": 3.9, "centre_eV": -2.5, "lower_mark_eV": -5.3, "upper_mark_eV": -0.7}, "V 3d": {"electrons_per_atom": 3.9, "centre_eV": -1.6, "lower_mark_eV": -4.7, "upper_mark_eV": -0.3}, "Pd 4d": {"electrons_per_atom": 9.2, "centre_eV": -3.69, "lower_mark_eV": -5.7, "upper_mark_eV": -1.8}, "Au 5d": {"electrons_per_atom": 9.6, "centre_eV": -5.03, "lower_mark_eV": -6.2, "upper_mark_eV": -2.8}}, "states_at_the_fermi_level_per_eV_per_atom": 0.4, "mean_states_per_eV_per_atom_in_ranges_from_the_fermi_level": {"−1.5 to 0 eV": 0.89, "−0.3 to 0 eV": 0.71, "0 to 0.3 eV": 0.37, "0 to 1.5 eV": 0.71}, "shares_at_the_fermi_level_percent": {"V 3d": 47, "Ta 5d": 20, "Pd 4d": 6, "Au 5d": 5, "the rest": 21}, "states_at_the_fermi_level_per_eV_per_atom_of_its_element": {"Ta 5d": 0.33, "V 3d": 0.76, "Pd 4d": 0.097, "Au 5d": 0.085}}, "ground_state": {"method": "r²SCAN", "program": "our DFT code", "energy_above_hull_meV_per_atom": 28, "magnetic_order": "antiferromagnetic"}, "notes_on_the_results": {"notes": ["Within 1.5 eV of the Fermi level the density of states, per eV and atom and averaged over about 0.1 eV, is highest (1.24) at the lower end of that range. Within 1.5 eV of the Fermi level it is lowest (0.31) at +0.10 eV.", "The remaining notes are on the crystal's structure and ground state.", "A non-collinear magnetic order, of which none was calculated, is likely to be lower.", "In its magnetic order, a distortion strains the crystal by up to 1.1% and shifts atoms by up to 0.02 Å, which is averaged out in the structure that is given."]}, "run_times": {"this_property": ["Our DFT code, r²SCAN single point with density of states (16 atoms, 176 k-points, 1,280-point k-mesh for the density of states, spin-polarised): 3.2 min on 16 vCPUs (Intel Xeon)."]}}